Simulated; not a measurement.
{"formula": "InNbTe2", "space_group": "P-6m2", "property": "relaxed structure and formation energy", "method": {"name": "r²SCAN+rVV10", "program": "dft"}, "notes": ["A learned potential took the relaxation's first steps, and DFT finished it. No distortion of lower symmetry was looked for, except any that an order of spins or orbitals brings, so the crystal may be unstable against one.", "The values with spin–orbit coupling rest on a further run, with no atom moved. All the others leave it out.", "The hull is built from a list of measured and predicted phases of these elements, in the same method. Most of those were relaxed by a learned potential and then loosely by DFT, which in a few left the potential's cell as it was.", "In our tests the cohesive energies of 22 transition metals missed by 0.4 eV per atom on average, and a compound carries its elements' errors in proportion.", "The states at the Fermi level are averaged over about 0.1 eV.", "The formation energy is relative to fcc In, bcc Nb and trigonal Te.", "Our list of phases has no other structure of this formula, so none was compared."], "values": {"formation_energy_eV_per_atom": -0.377, "energy_above_hull_meV_per_atom": 105, "cohesive_energy_eV_per_atom": 3.98, "band_gap_eV": 0.0, "states_at_fermi_level_per_eV_per_atom": 0.49, "unenhanced_sommerfeld_coefficient_mJ_per_K2_per_mol_of_atoms": 1.15, "density_g_per_cm3": 6.74, "volume_Å3_per_atom": 28.51, "magnetic_order": "none", "formation_energy_with_spin_orbit_eV_per_atom": -0.372, "band_gap_with_spin_orbit_eV": 0.0, "states_at_fermi_level_with_spin_orbit_per_eV_per_atom": 0.5, "dimensions_of_bonding": 3, "is_polar": false, "nearest_neighbours_Å": {"Nb–Te": 2.78, "In–Te": 3.18}, "neighbours": {"In": "2 Te at 3.18 Å (180° apart) and 6 In at 3.63 Å", "Nb": "6 Te at 2.78 Å [NbTe₆ trigonal prism]", "Te": "3 Nb at 2.78 Å and 1 In at 3.18 Å"}, "shortest_distances_of_other_pairs_Å": {"Nb–Nb": 3.63}, "lowest_mixture_of_other_formulas": [{"formula": "Nb3Te4", "space_group": "P6_3/m", "share_of_atoms": 0.533, "formation_energy_eV_per_atom": -0.561, "structure_is_from": "the Materials Project"}, {"formula": "InTe", "space_group": "R3m", "share_of_atoms": 0.391, "formation_energy_eV_per_atom": -0.439, "structure_is_by_analogy": true}, {"formula": "Nb2In5", "space_group": "P4/mbm", "share_of_atoms": 0.076, "formation_energy_eV_per_atom": -0.149, "structure_is_by_analogy": true}], "energy_above_that_mixture_meV_per_atom": 105}, "structure": {"cell": {"a": 3.628, "c": 10.003}, "sites": [["In", "1a", 0, 0, 0], ["Nb", "1d", "1/3", "2/3", 0.5], ["Te", "2g", 0, 0, 0.3178]], "relaxed_in": "r²SCAN+rVV10", "before_relaxation": {"source": "a calculated one from the Alexandria database", "space_group": "P-6m2", "cell": {"a": 3.653, "c": 10.218}, "sites": [["In", "1a", 0, 0, 0], ["Nb", "1d", "1/3", "2/3", 0.5], ["Te", "2g", 0, 0, 0.3199]]}}, "notes_on_the_results": {"notes": ["Through its 6 Te, Nb shares edges with 6 Nb. That count leaves out In.", "The relaxed crystal is itself among the listed phases, one built by analogy.", "No lower state came from starting with parallel or opposed spins."], "on_the_method": {"known_error": "On compounds with a large volume per atom in our tests, it missed measured formation enthalpies by 0.06 eV per atom and volumes by 1.7% on average. Its competing phases and elements may have used any of our builds. Put on one zero, their energies agreed within 0.13 meV per atom in nine of ten, but about one magnetic run in fifty ended in another state."}}, "run_times": {"relaxation_and_ground_state": ["The learned potential PET-MAD, first guess at the structure, which DFT may not use (4 atoms): 11 s on 4 vCPUs (AMD EPYC).", "r²SCAN+rVV10 single point, 6 runs: from 8 s (4 atoms, 147 k-points, spin-polarised) to 17 s (4 atoms, 400 k-points, spin-polarised, light settings) on 4 vCPUs, summing to 71 s.", "r²SCAN+rVV10 single point, 2 runs (8 atoms, 200 k-points, spin-polarised, light settings): 8 to 11 s each on 16 vCPUs (AMD EPYC).", "r²SCAN+rVV10 relaxation (4 atoms, 400 k-points, 5 steps): 17 s on 4 vCPUs (AMD EPYC).", "r²SCAN+rVV10 relaxation (4 atoms, 2,268 k-points, 4 steps): 13 s on 16 vCPUs (AMD EPYC).", "r²SCAN+rVV10 single point with band energies (4 atoms, 484 k-points, bands at 162 k-points): 15 s on 4 vCPUs (Intel Xeon).", "r²SCAN+rVV10 single point with density of states (4 atoms, 1,536 k-points): 24 s on 4 vCPUs (Intel Xeon).", "r²SCAN+rVV10+SOC single point with density of states (4 atoms, 1,536 k-points): 16 s on 16 vCPUs (AMD EPYC).", "Together these used 22 vCPU-minutes."]}}